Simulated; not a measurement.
{"formula": "TiFeAl2", "space_group": "F-43m", "property": "Bader charges", "method": {"name": "r²SCAN, with Bader's analysis of the density", "program": "our DFT code", "known_error": "In our tests on over 100 crystals, our DFT code's and VASP's mean charges of an element differed by 0.01 e in the median, and by about 0.3 e at most, in perchlorates, where our DFT code's match a calculation with all the electrons."}, "notes": ["Sites are numbered by element in the order of the structure's list, and are given only where an element's atoms differ by 0.05 e or more.", "A Bader charge is not an oxidation state: in a salt it's usually smaller, and in an alloy it also counts how the atoms share the space.", "Our own script averages the atoms' charges, and gives any maximum of the density on a bond between two like atoms of a non-metal or metalloid to those atoms.", "Electrons between the atoms, as in an electride, count as an atom's unless the density has a maximum there.", "The remaining notes are on the crystal's structure and ground state.", "r²SCAN puts the magnetic metals Cr, Fe and Co too low in energy beside many of their compounds, so one that has been made can seem unstable, most of all where that element is among its competing phases.", "r²SCAN can give a metal moments that are too large, or that the real one lacks, and can choose the wrong order."], "caution": "The crystal's structure or ground state is in some doubt; see the notes after the results.", "structure": {"cell": {"a": 6.036}, "sites": [["Ti", "4a", 0, 0, 0], ["Fe", "4c", 0.25, 0.25, 0.25], ["Al", "4b", 0.5, 0.5, 0.5], ["Al", "4d", 0.75, 0.75, 0.75]], "relaxed_in": "r²SCAN", "starting_structure": "a calculated one from the Open Quantum Materials Database"}, "values": {"mean_charges_e": {"Ti": 1.03, "Fe": -1.57, "Al": 0.27}, "charges_of_unlike_sites_e": {"Al1": 1.03, "Al2": -0.49}, "mean_basin_volumes_Å3": {"Ti": 10.8, "Fe": 18.6, "Al": 12.8}}, "ground_state": {"method": "r²SCAN", "program": "our DFT code", "energy_above_hull_meV_per_atom": 87, "magnetic_order": "antiferromagnetic"}, "notes_on_the_results": {"notes": ["The remaining notes are on the crystal's structure and ground state.", "In its magnetic order, a distortion strains the crystal by up to 0.2%, which is averaged out in the structure that is given."]}, "run_times": {"this_property": ["Our DFT code, r²SCAN single point with Bader charges (8 atoms, 2,048 k-points, spin-polarised): 36 s on 16 vCPUs (AMD EPYC)."]}}